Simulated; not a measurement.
{"fragment": "CH3CH(CH3)NH", "formula": "C3H8N", "face": "η₂-CuAl(001)", "about": "Part of a network of reactions for the thermal atomic layer deposition of CuAl on itself. The slab was cut from the crystal at rev-vdW-DF2's lattice (a = 12.064, b = 4.085, c = 6.914 Å), and is 11.3 Å thick, with its lowest 70% of atoms held and Al and Cu outermost. That cell is monoclinic, with β = 124.9°. In rev-vdW-DF2 it had the lowest surface energy of 43 endings of 6 low-index faces that aren't polar, each in its smallest cell, at chemical potentials midway between those of the film's equilibria with its two neighbouring solids. In rev-vdW-DF2's tests of this slab with Cl, CO and an adatom, a finer k-mesh than the energies' moved an energy of adsorption by up to 0.02 eV (1.6%), a wider cell (where the site was the same) by 0.01 eV (1.1%), and more held layers by 0.05 eV (3.6%), where the percentages are of those energies' mean size. The film is taken to be this form of the crystal, though it may grow in another, or be amorphous.", "method": "Plane-wave PAW DFT. rev-vdW-DF2 made the structures and vibrations, from starts that learned potentials proposed, and r²SCAN+rVV10, optB88-vdW and RPBE are single points on those structures. optB88-vdW is close kin to rev-vdW-DF2, so their agreement shows little, and RPBE has no dispersion, so it binds large fragments too weakly. A star marks what is adsorbed. Each fragment is alone in its cell on a clean face, where a film that grows is crowded and rough. Energies are electronic, with no zero-point energy unless they say so. The slab is Al60Cu55, with its lowest 80 atoms held, in a cell of 1.23 nm² by 30 Å, with a dipole correction. Its k-mesh is 2×2 shifted for structures and 3×3 shifted for energies, which are extrapolated from a Gaussian smearing of 0.2 eV. Each energy had a search for lower electronic states. rev-vdW-DF2's also tested for a magnet, and the other methods have spin only where it found one. Free molecules and solids were relaxed in rev-vdW-DF2 too, in cells and meshes of their own, and each method has one cutoff for them and the slab. Atoms count as bonded within 1.22 times the sum of their covalent radii plus 0.1 Å, and hollows of different stacking aren't told apart. Wavenumbers are with the slab held still, so by the reduced mass the stretch of a bond to one of its atoms is too low, by up to about half where that atom is much the lighter.", "search": "The learned potential PET-MAD relaxed 112 starts, which were made by docking it at random sites. It then tried 64 changes to the lowest. Another learned potential relaxed 144 more starts. DFT relaxed 5 of the proposed structures.", "known_errors": ["Against 9 binding energies of H, O and small molecules on Ru, Rh and Ir, derived from measurements, the mean absolute error was 0.33 eV (29% of the mean size) in rev-vdW-DF2, 0.49 (43%) in r²SCAN+rVV10, 0.33 (29%) in optB88-vdW and 0.29 (25%) in RPBE. In rev-vdW-DF2, all of them were too strong. RPBE's error is mostly that of NH₃ and two alkanes, which it binds too weakly or not at all. In rev-vdW-DF2, 7 differences between them of over 0.2 eV (0.61 on average) were 25% off, and 100% had the right sign. So rev-vdW-DF2 missed our pass mark (0.2 eV and 25%, with differences under 50% off and 85% right in sign). Trends between faces are barely tested. No measured case had a halogen, a precursor or a large ligand, or was on Mo or a compound.", "A random 75 early fragments were searched again, about three times as hard and from another seed. In rev-vdW-DF2 that found a state over 0.1 eV lower (3% of a mean formation energy) in 6 of them, by at most 0.8 eV. The larger ones among them had had about 50 to 65 starts on PET-MAD, where later ones have 112."], "formation_energy_eV": {"reaction": "3 CH4(g) + NH3(g) → CH3CH(CH3)NH* + 3.5 H2(g)", "rev-vdW-DF2": 0.62, "r²SCAN+rVV10": 0.9, "optB88-vdW": 0.47, "RPBE": 1.85, "range": "1.38 eV, 144% of their mean size (0.43 eV without RPBE)", "signs": "agree"}, "in_rev-vdW-DF2": {"bonded": "N to 2 Al", "bonds_to_the_slab_Å": {"N11–Al(s)": [2.05, 2.06]}, "own_bonds_Å": {"C1–C5": 1.53, "C5–C7": 1.53, "C5–N11": 1.49}, "bader_charge_e": -0.87, "bader_charges_e": {"C1": 0.01, "C5": 0.32, "C7": 0.01, "N11": -1.5}, "work_function_eV": {"clean": 4.09, "with_it": 3.65}, "largest_move_of_a_slab_atom_Å": 0.55, "wavenumbers_cm-1": "57 62 81 183 207 232 238 308 396 511 532 809 862 903 927 930 1046 1120 1139 1237 1302 1332 1351 1371 1424 1434 1444 1450 2858 2921 2926 2983 2988 3003 3008 3265", "poses_and_their_eV_above_it_on_the_structures_mesh": [["N to 2 Al", 0.0], ["N to 2 Al", 0.17], ["N to 1 Al and 1 Cu", 0.49]], "structure_Å": "C1 0.00 0.00 3.56; H2 -0.25 0.70 4.37; H3 0.35 -0.94 4.02; H4 0.83 0.43 2.98; C5 -1.22 -0.25 2.67; H6 -1.52 0.71 2.21; C7 -2.40 -0.81 3.47; H8 -2.14 -1.78 3.92; H9 -3.28 -0.95 2.82; H10 -2.68 -0.12 4.28; N11 -0.86 -1.15 1.54; H12 -0.52 -2.04 1.94; Al(s) 0.51 -0.46 0.17; Al(s) -2.31 -1.78 0.22"}, "run_times": ["a search for a fragment's poses with the learned potential PET-MAD (127 atoms): 638 s on 16 vCPUs (AMD EPYC).", "relaxations with a learned potential, and not DFT (127 atoms): 21 s on one shared H100.", "rev-vdW-DF2 relaxation of a slab, 6 runs (115 to 127 atoms): 109 to 491 s each on 16 vCPUs (AMD EPYC, Intel Xeon).", "rev-vdW-DF2 single point on a slab, with a search for lower electronic states, 3 runs (115 to 127 atoms): 36 to 806 s each on 16 vCPUs (AMD EPYC, Intel Xeon).", "r²SCAN+rVV10 single point on a slab, with a search for lower electronic states, 2 runs (115 to 127 atoms): 228 to 536 s each on 16 vCPUs (AMD EPYC, Intel Xeon).", "optB88-vdW single point on a slab, with a search for lower electronic states, 2 runs (115 to 127 atoms): 106 to 135 s each on 16 vCPUs (Intel Xeon).", "RPBE single point on a slab, with a search for lower electronic states, 2 runs (115 to 127 atoms): 67 to 85 s each on 16 vCPUs (AMD EPYC).", "rev-vdW-DF2 force constants of an adsorbate by finite differences in the DFT code, 2 runs (127 atoms): 780 to 2,542 s each on 16 vCPUs (AMD EPYC)."]}